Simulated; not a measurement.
{"formula": "Ba2ScSbO6", "space_group": "Fm-3m", "property": "point defect", "of": {"defect": "K on Ba's site"}, "method": {"name": "HSE06 supercell at one k-point, with the atoms held where r²SCAN left them after a search in PBEsol, and corrected for its size", "program": "VASP 6.6.1, with our DFT code for the band gap and the permittivities, and pydefect 0.10.1 for the correction", "known_error": "Only two deep acceptors' levels were checked, which were 0.06 and 0.13 eV deeper than measured; it binds localised holes less deeply than our study in r²SCAN, by up to 2 eV in the widest gaps."}, "notes": ["Charges from +1 to −1 were calculated, in a supercell of 60 atoms whose images lie 10.1 Å apart. There, at one mean-value k-point, away from Γ, VASP relaxed nine defect structures with PBEsol, and then, with r²SCAN, the best at each charge that the defect held. A relaxation stops, often at its first step in the second functional, once it is predicted to gain under 4 meV more in the first or 8 meV in the second, and that gain is counted. One that runs out of steps may have up to 50 meV left. The size correction (after Kumagai and Oba) uses a static permittivity of 20.", "Only the nearest neighbours are listed, so longer bonds may be left out.", "The remaining notes are on the crystal's structure and ground state.", "The gap in r²SCAN is typically 20 to 30% too narrow, by our tests."], "caution": "Some of these results are doubtful; see the notes after them.", "structure": {"cell": {"a": 8.221}, "sites": [["Ba", "8c", 0.25, 0.25, 0.25], ["Sc", "4a", 0, 0, 0], ["Sb", "4b", 0.5, 0.5, 0.5], ["O", "24e", 0.257, 0, 0]], "relaxed_in": "r²SCAN", "starting_structure": "a calculated one from the Materials Cloud three-dimensional crystals database, as copied in the data set Massive Atomic Diversity"}, "values": {"host_band_gap_eV": 5.34, "stable_charges": [0, -1], "further_charges_may_be_stable": true, "transition_levels": [{"charges": "0/-1", "above_valence_band_eV": null, "below_conduction_band_eV": null}]}, "ground_state": {"method": "r²SCAN", "program": "our DFT code", "energy_above_hull_meV_per_atom": 0, "magnetic_order": "none"}, "notes_on_the_results": {"notes": ["VASP then ran HSE06 on two of the defect's structures and on the perfect cell, with the atoms held. Those are the states that were stable in r²SCAN or might become so, and the hybrid hasn't tested any other charge. The valence-band top is the perfect cell's highest level, moved by r²SCAN's step from its k-point to the true top, and the gap of 5.3 eV is HSE06's by our DFT code. These values leave out spin–orbit coupling, which hardly changes the ground state's gap.", "As the Fermi level rises through the gap, the defect's charge goes from 0 to −1. (0/−1) isn't settled: at a charge of 0, the study in r²SCAN, with self-interaction taken out, traps its hole, and the hybrid binds it less than that study does, and by under 0.6 eV if at all, on a structure from that study. It isn't known whether the defect can turn positive.", "Counting from the valence-band top, the study from r²SCAN's energies, in the same gap, has (0/−1) at 0.53 eV. That study's energy at a charge of 0 isn't plain r²SCAN's, whose self-interaction tends to spread a carrier. The trapped hole's energy is taken from its orbital, as calculated in the same structure without that carrier.", "At a charge of −1, it has 12 O at 2.95 Å, 4 Sc at 3.52 Å and 4 Sb at 3.55 Å, where Ba had 12 O at 2.91 Å, 4 Sc at 3.56 Å and 4 Sb at 3.56 Å.", "With self-interaction taken out, the study in r²SCAN traps a hole 0.53 eV from the valence-band top, at a charge of 0. Methods can differ by half an eV or more on such a carrier, even on one structure.", "These further numbers aren't settled. A state at a charge of 0 isn't counted, since a carrier is bound less than in r²SCAN with its self-interaction taken out. If it is counted, then by HSE06's own states, at 0 and −1, (0/−1) lies 0.21 eV above the valence-band top.", "No starting structure put a second hole into the first one's distortion, so a state with two may lie lower than any here, which would deepen its level or add one.", "HSE06 often makes so wide a gap too narrow, by a few tenths of an eV or, in the widest, by over 2 eV, so levels may lie further from one edge or both than is given, and one just inside the true gap may be missed."]}, "run_times": {"this_property": ["Our DFT code, HSE06 single point (10 atoms, 4×4×4 k-mesh): 12 s on 16 vCPUs (Intel Xeon).", "Our DFT code, r²SCAN single point with band energies (10 atoms, 5×5×5 k-mesh, bands at 4 k-points): 8 s on 4 vCPUs (Intel Xeon).", "Our DFT code, r²SCAN DFPT Γ-point phonons, permittivity and Born charges with their ground state (10 atoms, 4×4×4 k-mesh, further k-points of its own for the field's response): 37 s on 4 vCPUs (AMD EPYC).", "pydefect, finite-size charge corrections, 15 runs: 2 to 3 s each on 4 vCPUs, summing to 32 s.", "Its runs, timed or not, include those on the perfect crystal, and the semilocal search for the defect's structures."]}}